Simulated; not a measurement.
{"formula": "Sc2RuIrGa4", "space_group": "Amm2", "property": "Mössbauer parameters", "of": {"nucleus": "99Ru"}, "method": {"name": "r²SCAN", "program": "dft", "known_error": "In our tests its isomer shifts missed 11 measured ones by 0.06 mm/s on average, of a range of 1.9."}, "notes": ["The parameters are for atoms at rest. Velocities are for the γ ray of 89.4 keV. The coupling is eQVzz, for the excited level's tabulated quadrupole moment Q of +231 mb (Stone, IAEA, INDC(NDS)-0833, 2021).", "The isomer shift is against Ru metal, from the density at the nucleus by a straight line that is fitted to the measured shifts of 11 sites. Four of those are complex ions, which we calculated in salts of our own choice. We haven't compared this nucleus's calculated couplings with measured ones.", "Spin–orbit coupling is left out, which can move the gradients at and beside Ir. In our tests it moved some heavy elements' by next to nothing, and Bi's in Bi₂Se₃ by over half."], "structure": {"cell": {"a": 6.543, "b": 4.205, "c": 9.681}, "sites": [["Sc", "2a", 0, 0, 0], ["Sc", "2b", 0.5, 0, 0.1627], ["Ru", "2a", 0, 0, 0.2812], ["Ir", "2b", 0.5, 0, 0.8765], ["Ga", "4c", 0.198, 0, 0.7111], ["Ga", "4c", 0.3005, 0, 0.4459]], "relaxed_in": "r²SCAN", "starting_structure": "a calculated one from the Open Quantum Materials Database"}, "values": {"sites": {"Ru": {"isomer_shift_mm_per_s": -0.25, "quadrupole_coupling_mm_per_s": 0.2, "Vzz_1e21_V_per_m2": 2.64, "asymmetry": 0.34, "Vzz_axis": "along a"}}}, "ground_state": {"method": "r²SCAN", "program": "dft", "energy_above_hull_meV_per_atom": 75, "magnetic_order": "none"}, "notes_on_the_results": {"notes": ["By Löwdin's projections, Ru's d orbitals hold 7.58 electrons, and dxy + dx²−y² − (dxz + dyz)/2 − dz² is +0.01, with z along the axis of Vzz. These counts move charge from anions to cations, so they compare only between sites with like neighbours, and to about 0.03 electron. A positive imbalance makes Vzz more positive, but uneven p orbitals, which aren't counted, often outweigh it."]}, "run_times": {"this_property": ["r²SCAN single point with electric field gradients, 2 runs (8 atoms): 22 s (1,350 k-points) and 43 s (3,240 k-points) on 16 vCPUs (AMD EPYC).", "r²SCAN single point (8 atoms, 750 k-points): 35 s on 4 vCPUs (AMD EPYC).", "Together these used 20 vCPU-minutes."]}}